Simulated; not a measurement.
{"formula": "Cs3CuZn2F9", "space_group": "C2/m", "property": "relaxed structure and formation energy", "method": {"name": "r²SCAN+U (U = 3 eV on Cu)", "program": "dft", "known_error": "On oxides, oxysalts and halides of mono- and divalent Cu in our tests, each left out of the fit of its elements' energies, it missed measured formation enthalpies by 0.02 eV per atom on average. Its competing phases and elements may have used any of our builds. Put on one zero, their energies agreed within 0.13 meV per atom in nine of ten, but about one magnetic run in fifty ended in another state."}, "notes": ["A learned potential took the relaxation's first steps, and DFT finished it. No distortion of lower symmetry was looked for, except any that an order of spins or orbitals brings, so the crystal may be unstable against one.", "The hull is built from a list of measured and predicted phases of these elements, in the same method. Most of those were relaxed by a learned potential and then loosely by DFT, which in a few left the potential's cell as it was.", "The energies of the metals with a U, and of O₂, F₂ and Cl₂, each have a shift that is fitted to measured formation enthalpies.", "A label such as Cs1 counts that element's sites, in the structure's order.", "The formation energy is relative to bcc Cs, Cu's fitted energy, hcp Zn and F₂'s fitted energy.", "Our list of phases has no other structure of this formula, so none was compared.", "Its gap is called direct or indirect in the zone of the magnetic cell, which is twice as large as the crystal's primitive cell and folds its bands.", "In our tests on five chlorides and bromides, the gap in r²SCAN with a U was up to 1.5 eV too narrow. We have tested no fluoride, whose gap may be several eV too narrow.", "r²SCAN+U can choose the wrong magnetic order, or give one to a crystal that really has none.", "With a U, an order of the d orbitals can distort a crystal far more than it really does."], "caution": "Some of these results are doubtful; see the notes after them.", "values": {"formation_energy_eV_per_atom": -2.62, "energy_above_hull_meV_per_atom": 43, "band_gap_eV": 2.74, "gap_is_direct": false, "least_direct_gap_eV": 2.76, "density_g_per_cm3": 5.37, "volume_Å3_per_atom": 15.76, "magnetic_order": "antiferromagnetic", "kind_of_order_is_decided_in_this_method": true, "net_moment_μB_per_formula_unit": 0.0, "dimensions_of_bonding": 3, "is_polar": false, "nearest_neighbours_Å": {"Cu–F": 1.86, "Zn–F": 1.98, "Cs–F": 2.94}, "neighbours": {"Cs1 and Cs2": "12 F at 2.94 to 3.15 Å [CsF₁₂ cuboctahedron]", "Cu": "6 F (2 at 1.86 and 4 at 2.23 Å, the nearest two 180° apart) [CuF₆ octahedron, uneven bonds]", "Zn": "5 F (2 at 1.98, 1 at 2.06 and 2 at 2.07 Å) [ZnF₅ square pyramid]", "F1 and F2": "2 Zn at 2.06 to 2.07 Å (180° apart) and 4 Cs at 2.95 to 3.15 Å", "F3": "1 Cu at 1.86 Å and 4 Cs (1 at 2.94, 1 at 2.95 and 2 at 2.97 Å)", "F4": "1 Zn at 1.98 Å, 1 Cu at 2.23 Å (Zn–F–Cu 173°) and 4 Cs (2 at 3.04, 1 at 3.07 and 1 at 3.12 Å)"}, "shortest_distances_of_other_pairs_Å": {"Cs–Zn": 3.6, "Cs–Cu": 3.68}, "lowest_mixture_of_other_formulas": [{"formula": "CsZnF3", "space_group": "R-3m", "share_of_atoms": 0.667, "formation_energy_eV_per_atom": -2.805, "structure_is_from": "our own calculations"}, {"formula": "Cs7Cu6F19", "space_group": "P2_1/c", "share_of_atoms": 0.267, "formation_energy_eV_per_atom": -2.425, "structure_is_from": "the Materials Project"}, {"formula": "CsCu2F5", "space_group": "P2_1/c", "share_of_atoms": 0.067, "formation_energy_eV_per_atom": -2.2}], "energy_above_that_mixture_meV_per_atom": 43}, "structure": {"cell": {"a": 10.787, "b": 5.899, "c": 7.454, "beta": 94.45}, "sites": [["Cs", "2a", 0, 0, 0], ["Cs", "4i", 0.3324, 0, 0.6558], ["Cu", "2c", 0, 0, 0.5], ["Zn", "4i", 0.3463, 0, 0.1476], ["F", "2b", 0, 0.5, 0], ["F", "4e", 0.25, 0.25, 0], ["F", "4i", 0.135, 0, 0.3603], ["F", "8j", 0.0914, 0.2624, 0.6807]], "relaxed_in": "r²SCAN+U (U = 3 eV on Cu)", "before_relaxation": {"source": "a calculated one from the Alexandria database", "space_group": "P-3m1", "cell": {"a": 6.051, "c": 7.415}, "sites": [["Cs", "1a", 0, 0, 0], ["Cs", "2d", "1/3", "2/3", 0.3345], ["Cu", "1b", 0, 0, 0.5], ["Zn", "2d", "1/3", "2/3", 0.8333], ["F", "3e", 0.5, 0, 0], ["F", "6i", 0.167, 0.833, 0.6667]]}}, "notes_on_the_results": {"notes": ["The crystal's relaxation began in space group P-3m1 with 15 atoms in the primitive cell, and didn't keep that symmetry.", "Through its 6 F, Cu shares corners with 4 Zn. Through its 5 F, Zn shares corners with 2 Cu and 3 Zn (Zn–F–Zn 180°). That count leaves out Cs.", "Occupations of the d shells' natural orbitals, out of 1 for each spin, with U = 3 eV on Cu: Cu, majority 1.00 × 3, 0.99, 0.98 and minority 1.00 × 3, 0.99, 0.21.", "The electrons with a U may settle in several states, and this is the lowest that a search found in this cell. The orbitals with a U have less symmetry than the starting structure, and the atoms were free to follow."]}, "run_times": {"relaxation_and_ground_state": ["The learned potential PET-MAD, first guess at the structure, which DFT may not use (15 atoms): 8 s on 4 vCPUs (AMD EPYC).", "r²SCAN+U single point (15 atoms, 4×4×4 k-mesh, spin-polarised): 17 s on 4 vCPUs (AMD EPYC).", "r²SCAN+U search for the lowest filling of the orbitals, 3 runs (spin-polarised, light settings): from 7 s (15 atoms, 16 k-points) to 38 s (15 atoms, 18 k-points) on 4 vCPUs (AMD EPYC), summing to 66 s.", "r²SCAN+U single point, 14 runs: from 4 s (15 atoms, 30 k-points, light settings) to 17 s (15 atoms, 4×4×4 k-mesh, spin-polarised) on 4 vCPUs (AMD EPYC), summing to 2.4 min.", "r²SCAN+U single point, 7 runs (spin-polarised): from 6 s (30 atoms, 12 k-points, light settings) to 25 s (30 atoms, 90 k-points) on 16 vCPUs, summing to 1.7 min.", "r²SCAN+U relaxation, 4 runs (15 atoms, spin-polarised): from 5 s (36 k-points, 2 steps) to 16 s (4×4×4 k-mesh, 9 steps) on 16 vCPUs (AMD EPYC), summing to 35 s.", "r²SCAN+U single point with band energies, 3 runs (30 atoms, 90 k-points, spin-polarised): from 32 s (bands at 45 k-points) to 39 s (bands at 92 k-points) on 16 vCPUs (AMD EPYC), summing to 1.8 min.", "Together these used 80 vCPU-minutes."]}}